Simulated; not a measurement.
{"formula": "Ca3Pt6Al2", "space_group": "Im-3m", "property": "magnetic ground state among collinear orders", "method": {"name": "r²SCAN", "program": "dft", "known_error": "On metals with no moment on V to Ni or in an f shell in our tests, it told rightly whether a magnet has a net moment or is an antiferromagnet in 4 of 7, gave moments to 7 of 18 that have no magnetic order, and made weak magnets' moments several times too large. Its competing phases and elements may have used any of our builds. Put on one zero, their energies agreed within 0.13 meV per atom in nine of ten, but about one magnetic run in fifty ended in another state."}, "notes": ["The values with spin–orbit coupling rest on a further run, with no atom moved and the spins started along c. All the others leave it out.", "The polarisation is averaged over about 0.1 eV."], "caution": "Some of these results are doubtful; see the notes after them.", "structure": {"cell": {"a": 9.49}, "sites": [["Ca", "12e", 0.3036, 0, 0], ["Pt", "24h", 0, 0.3198, 0.3198], ["Al", "8c", 0.25, 0.25, 0.25]], "relaxed_in": "r²SCAN", "starting_structure": "a calculated one from the Alexandria database"}, "values": {"magnetic_order": "ferromagnetic", "kind_of_order_is_decided_in_this_method": true, "net_moment_μB_per_formula_unit": 0.31, "magnetisation_T": 0.017, "spin_polarisation_at_fermi_level_percent": 1, "with_spin_orbit": {"net_spin_moment_μB_per_formula_unit": 0.29}, "without_it_on_the_same_k_points": {"net_spin_moment_μB_per_formula_unit": 0.31}, "list_of_orders": [{"order": "parallel spins", "energy_meV_per_magnetic_atom": -10.8}, {"order": "no moments", "energy_meV_per_magnetic_atom": 0}]}, "ground_state": {"method": "r²SCAN", "program": "dft", "energy_above_hull_meV_per_atom": 45}, "notes_on_the_results": {"notes": ["By their coarse meshes of k-points, the list's energies can be several meV off.", "The moment lies between the atoms. DFT often gives a metal weak moments that the real one lacks, so this one's may not be real.", "This is the lowest state found from nine collinear starts. The list's distances and energies, per Ca, are from rougher runs with fewer k-points, on the structure relaxed from parallel spins. With the two compared states relaxed and with the full k-points, the best other state lies 6.7 meV per Ca higher. Most of the moment lies outside the spheres of the atoms that count as magnetic, so these energies aren't couplings between those atoms' spins."]}}